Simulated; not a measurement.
{"film": "amorphous In–Ga oxide (In:Ga = 1:2)", "defect": "one H in an oxygen vacancy", "method": "Plane-wave PAW DFT in VASP 6.6.1, with the potentials In_d, Ga_d_GW, Zn, O and H, at 450 eV, in a periodic amorphous cell of about 72 metal atoms, made self-consistent at the one k-point (¼, ¼, ¼). Each run begins with a rough one in PBEsol, which in a charged cell gives a BRMIX warning, as it starts from neutral atoms. Every run is a single point at a structure that r²SCAN relaxed in our DFT code, in a cell that a learned potential had quenched. A defect's structure is a minimum from a search about one site. It needn't be the lowest there, nor its charge the stable one. The cell has one defect for about 100 O, and a uniform background cancels any charge. Its O are matched to the perfect film's by the least movement, which also names any vacant site, and a distance from the defect is from the nearest of that site and its H. r²SCAN and LAK are meta-GGAs, and HSE06 is a screened hybrid. A hyperfine coupling, as ESR or ENDOR sees it, is between the cell's one unpaired electron and a nucleus, with the atoms at rest, scalar relativity and no spin–orbit coupling. It has an isotropic (Fermi contact) part and a dipolar one, and its principal values include both. The core's polarisation is included for O, and left out for the metals. The nuclear g-factors are 5.586 for ¹H, −0.758 for ¹⁷O, 1.231 for ¹¹⁵In, 1.344 for ⁶⁹Ga and 0.350 for ⁶⁷Zn, from PySCF's table. An atom's spin is that within its own sphere, so the atoms' spins add up to less than one, and H's small sphere holds only about 37% of a neutral H atom's. The spread is the share of the atoms over which the spin lies, by the participation ratio of their spins' sizes. The pattern's standard deviation is that in field of all the ESR lines together, resolved splittings included, from the couplings of all the cell's In, Ga and H, taken as those isotopes, over all directions, at a g of 2 and in a much greater field. It isn't one line's width, and where one nucleus gives most of it, ESR may see separate lines. In, Ga and Zn count as bonded to O within 2.65, 2.35 and 2.5 Å, and to H within 2.45, 2.2 and 2.25, and H to O within 1.3.", "film's_making": "The film is modelled by 8 cubic, periodic and stoichiometric cells of 180 atoms, with no surface and no hydrogen of their own. A learned potential cooled each from a melt, at 10 K/ps from 1,900 to 700 K, at no pressure. r²SCAN relaxed the cells to zero pressure, though a cube keeps a shear stress of about 1 GPa, and aged them: it put a vacancy (neutral, and +2) or a proton at each O, or a hydride beside each metal atom, relaxed, undid that and relaxed again, and kept any form that was over 0.04 eV lower with no O–O or metal–metal bond. A wider search can still find lower ones. A sputtered or ALD film isn't made so, and its structure may differ.", "known_errors": "Such a form is almost never the stable one, and many sites have none. Of about 2,100, 99% lay over the mean of the two neighbouring charges in HSE06, and a neutral H atom by 1.7 to 3.2 eV. In eight small radicals in r²SCAN, each element's largest principal values were on average within 3% of those of PySCF with all electrons. In another, whose spin lies in a p orbital of O, r²SCAN's isotropic part there was 50% too large, and HSE06's 4%. At a Zn with spin in its d shell, the core's term that is left out can exceed the isotropic coupling. In six defects' cells in r²SCAN, four k-points moved the largest isotropic coupling by at most 3%, though in three the gap closed, so a larger cell, which wasn't tried, might not hold the electron so. LAK's and HSE06's values are at r²SCAN's structure, and would differ at their own. No second code has repeated a film.", "lab_check": "Against the largest principal values at ten nuclei, of interstitial Zn in ZnSe, H in CaF₂, muonium in MgO and the radicals ZnH, GaO and InO, HSE06's median miss was 5%, with eight within 30%, which passes our bars of 15% and three quarters. r²SCAN's was 5%, and LAK's 6%. But the only Ga and In among them, in GaO and InO, were 46 and 68% too small in HSE06, 30 and 44% in r²SCAN, and 10 and 12% in LAK. We found no measured coupling of a vacancy, or in a film.", "series": "Hyperfine couplings: single H atoms in oxygen vacancies in amorphous In–Ga oxide (In:Ga = 1:2)", "cell": {"name": "cell 6, site 160", "atoms_with_no_defect": "In24 Ga48 O108", "side_Å": 13.07, "film's_density_g/cm³": 5.82}, "charge": "0", "hydrogen_is": "H on metal", "metals_about_the_vacant_site_in_the_perfect_film": "InGa3", "atoms_within_4_Å_of_the_defect_or_described_below,_by_their_numbers_in_this_cell,_xyz_in_Å": "the vacant site: 2.24 1.04 0.56; H 179: 0.00 0.00 0.00; Ga 47: 1.41 1.41 2.13; In 23: 1.37 -1.14 -0.58; Ga 64: 2.06 2.30 -0.93; In 2: -0.78 1.00 -1.49; O 120: 3.89 1.35 -0.94; Ga 52: 4.49 1.12 0.76; O 132: 1.34 0.65 -1.86; O 170: -2.43 -0.21 0.12; O 104: -0.24 -2.46 0.43; O 163: -0.32 0.93 2.35; Ga 42: -1.99 0.80 1.58; O 89: 4.11 2.25 2.13; O 141: 0.19 2.71 -0.58; Ga 48: -2.01 -1.99 0.12; O 110: 2.23 -1.70 1.29; O 121: 2.81 3.86 0.04; O 127: 2.34 0.52 3.47; O 74: 1.52 3.26 2.52; O 138: -1.76 -0.64 -2.46; Ga 27: 3.17 3.82 1.85; O 156: 3.31 -1.34 -1.39; O 81: 5.01 -0.48 1.46; Ga 65: 0.86 -2.75 1.92; O 99: 0.84 -2.38 -2.37; O 112: 2.41 2.87 -2.68; Ga 46: 4.20 -0.04 -2.42; O 93: -2.79 2.32 0.93; Ga 39: -0.64 -1.77 -3.32; O 149: -2.52 2.18 -2.06; O 83: -0.36 1.91 -3.46; In 21: -1.20 1.41 4.28", "about_this_form": ["A wider search in r²SCAN has since found a lower form at this site and charge."], "electrons": "one more than O²⁻, OH⁻, H⁻ and H₂ need", "spin's_spread": {"r²SCAN": 0.034, "LAK": 0.034, "HSE06": 0.031}, "atom_with_the_most_spin_in_its_sphere": {"r²SCAN": "Ga 47", "LAK": "Ga 47", "HSE06": "Ga 47"}, "nuclei,_which_are_any_H_and_the_atoms_with_the_most_spin_or_contact_density": [{"nucleus": "¹H of atom 179", "neighbours_(and_how_many_O_each_metal_has)": "In at 1.87 Å (5 O), In at 1.96 Å (6 O); nearest O at 2.39 and 2.44 Å", "spin_in_s,_p_and_d": {"r²SCAN": "0.013 0.000 0.000", "LAK": "0.012 0.000 0.000", "HSE06": "0.011 0.000 0.000"}, "isotropic_coupling_MHz": {"r²SCAN": 51.9, "LAK": 46.6, "HSE06": 41.9}, "principal_values_MHz": {"r²SCAN": [49.3, 49.8, 56.6], "LAK": [44.0, 44.6, 51.3], "HSE06": [39.0, 39.5, 47.2]}}, {"nucleus": "⁶⁹Ga of atom 47", "neighbours": "O at 1.81, 1.86 and 1.89 Å; nearest metal Ga at 3.00 Å", "from_the_defect_Å": 1.82, "in_the_perfect_film": "O at 1.80, 1.83, 1.86 and 1.90 Å; nearest metal Ga at 3.09 Å", "moved_from_there_Å": 0.13, "spin_in_s,_p_and_d": {"r²SCAN": "0.108 0.113 0.006", "LAK": "0.109 0.112 0.005", "HSE06": "0.109 0.115 0.008"}, "isotropic_coupling_MHz": {"r²SCAN": 2089, "LAK": 2125, "HSE06": 2085}, "principal_values_MHz": {"r²SCAN": [2017, 2018, 2231], "LAK": [2048, 2050, 2276], "HSE06": [2011, 2013, 2231]}}, {"nucleus": "¹⁷O of atom 74", "neighbours_(and_how_many_O_each_metal_has)": "Ga at 1.87 Å (4 O), Ga at 1.89 Å (3 O), Ga at 1.92 Å (5 O)", "from_the_defect_Å": 3.05, "in_the_perfect_film": "Ga at 1.86 Å (4 O), Ga at 1.92 Å (5 O), Ga at 1.95 Å (5 O)", "moved_from_there_Å": 0.15, "spin_in_s,_p_and_d": {"r²SCAN": "0.005 0.040 0.000", "LAK": "0.005 0.042 0.000", "HSE06": "0.005 0.039 0.000"}, "isotropic_coupling_MHz": {"r²SCAN": -41.8, "LAK": -43.1, "HSE06": -42.1}, "principal_values_MHz": {"r²SCAN": [-33.3, -33.6, -58.6], "LAK": [-34.7, -34.9, -59.6], "HSE06": [-33.6, -34.0, -58.7]}}, {"nucleus": "¹⁷O of atom 127", "neighbours_(and_how_many_O_each_metal_has)": "Ga at 1.86 Å (3 O), Ga at 1.86 Å (5 O), In at 2.17 Å (5 O)", "from_the_defect_Å": 2.96, "in_the_perfect_film": "Ga at 1.83 Å (4 O), Ga at 1.86 Å (5 O), In at 2.16 Å (5 O)", "moved_from_there_Å": 0.07, "spin_in_s,_p_and_d": {"r²SCAN": "0.005 0.033 0.000", "LAK": "0.005 0.036 0.000", "HSE06": "0.005 0.033 0.000"}, "isotropic_coupling_MHz": {"r²SCAN": -41.0, "LAK": -41.1, "HSE06": -40.6}, "principal_values_MHz": {"r²SCAN": [-33.9, -34.1, -55.0], "LAK": [-33.8, -34.0, -55.5], "HSE06": [-33.6, -33.8, -54.5]}}, {"nucleus": "⁶⁹Ga of atom 64", "neighbours": "O at 1.87, 1.94, 1.99, 2.02 and 2.07 Å; nearest metal Ga at 2.86 Å", "from_the_defect_Å": 1.95, "in_the_perfect_film": "O at 1.86, 1.87, 1.90 and 1.94 Å; nearest metal Ga at 3.00 Å", "moved_from_there_Å": 0.29, "spin_in_s,_p_and_d": {"r²SCAN": "0.012 0.016 0.008", "LAK": "0.009 0.014 0.009", "HSE06": "0.011 0.017 0.009"}, "isotropic_coupling_MHz": {"r²SCAN": 221, "LAK": 190, "HSE06": 207}, "principal_values_MHz": {"r²SCAN": [206, 206, 250], "LAK": [174, 175, 221], "HSE06": [192, 192, 237]}}, {"nucleus": "¹¹⁵In of atom 21", "neighbours": "O at 2.09, 2.11, 2.16, 2.18, 2.22 and 2.29 Å; nearest metal Ga at 2.88 Å", "from_the_defect_Å": 4.66, "in_the_perfect_film": "O at 2.09, 2.10, 2.15, 2.20, 2.21 and 2.30 Å; nearest metal Ga at 2.85 Å", "moved_from_there_Å": 0.06, "spin_in_s,_p_and_d": {"r²SCAN": "0.002 0.001 0.000", "LAK": "0.002 0.001 0.000", "HSE06": "0.002 0.001 0.000"}, "isotropic_coupling_MHz": {"r²SCAN": 62.5, "LAK": 51.5, "HSE06": 53.2}, "principal_values_MHz": {"r²SCAN": [61.4, 61.7, 64.5], "LAK": [50.3, 50.5, 53.8], "HSE06": [52.1, 52.3, 55.3]}}, {"nucleus": "¹¹⁵In of atom 23", "neighbours": "O at 2.11, 2.14, 2.20, 2.24 and 2.32 Å; H at 1.87 Å; nearest metal Ga at 3.02 Å", "from_the_defect_Å": 1.87, "in_the_perfect_film": "O at 2.07, 2.08, 2.12, 2.21, 2.32 and 2.54 Å; nearest metal Ga at 3.01 Å", "moved_from_there_Å": 0.17, "spin_in_s,_p_and_d": {"r²SCAN": "-0.002 0.000 0.002", "LAK": "-0.002 -0.001 0.002", "HSE06": "-0.002 0.000 0.002"}, "isotropic_coupling_MHz": {"r²SCAN": -56.2, "LAK": -56.5, "HSE06": -54.8}, "principal_values_MHz": {"r²SCAN": [-50.9, -58.4, -59.4], "LAK": [-51.0, -58.3, -60.1], "HSE06": [-49.5, -56.9, -57.9]}}], "ESR_pattern's_standard_deviation_mT": {"whole": {"r²SCAN": 84.7, "LAK": 85.8, "HSE06": 84.3}, "without_the_nucleus_that_adds_most": {"r²SCAN": 14.2, "LAK": 12.1, "HSE06": 12.7}}, "run_times": ["r²SCAN single point with spin, and hyperfine couplings, in VASP (180 atoms): 1,866 s on 16 vCPUs (AMD EPYC).", "LAK single point with spin, and hyperfine couplings, in VASP (180 atoms): 1,723 s on 16 vCPUs (AMD EPYC).", "HSE06 single point with spin, and hyperfine couplings, in VASP (180 atoms): 5,582 s on 32 vCPUs (Intel Xeon)."]}